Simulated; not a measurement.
{"formula": "Ba2ZrSe4", "space_group": "P2_1/m", "property": "Bader charges", "method": {"name": "r²SCAN+rVV10, with Bader's analysis of the density", "program": "our DFT code", "known_error": "In our tests on over 100 crystals, our DFT code's and VASP's mean charges of an element differed by 0.01 e in the median, and by about 0.3 e at most, in perchlorates, where our DFT code's match a calculation with all the electrons."}, "notes": ["A Bader charge is not an oxidation state: in a salt it's usually smaller, and in an alloy it also counts how the atoms share the space.", "Our own script averages the atoms' charges, and gives any maximum of the density on a bond between two like atoms of a non-metal or metalloid to those atoms.", "The remaining notes are on the crystal's structure and ground state.", "The gap in r²SCAN+rVV10 is typically 20 to 30% too narrow, by our tests."], "caution": "The crystal's structure or ground state is in some doubt; see the notes after the results.", "values": {"mean_charges_e": {"Ba": 1.48, "Zr": 1.88, "Se": -1.21}, "mean_basin_volumes_Å3": {"Ba": 28.4, "Zr": 15.5, "Se": 40.0}}, "structure": {"cell": {"a": 7.429, "b": 7.198, "c": 9.171, "beta": 108.77}, "sites": [["Ba", "2e", 0.213, 0.25, 0.0503], ["Ba", "2e", 0.2724, 0.25, 0.5678], ["Zr", "2e", 0.7715, 0.25, 0.2004], ["Se", "2e", 0.572, 0.25, 0.376], ["Se", "2e", 0.5921, 0.25, 0.9168], ["Se", "4f", 0.0061, 0.5118, 0.2648]], "relaxed_in": "r²SCAN+rVV10", "starting_structure": "a calculated one from the Alexandria database"}, "ground_state": {"method": "r²SCAN+rVV10", "program": "our DFT code", "energy_above_hull_meV_per_atom": 96, "magnetic_order": "none"}, "notes_on_the_results": {"notes": ["The remaining notes are on the crystal's structure and ground state.", "Another structure of this formula, one built by analogy with a form of Ba₂ZrS₄, in space group I4/mmm, lies 49 meV per atom below the crystal."]}, "run_times": {"this_property": ["Our DFT code, r²SCAN+rVV10 single point with Bader charges (14 atoms, 90 k-points): 19 s on 16 vCPUs (AMD EPYC)."]}}